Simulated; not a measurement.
{"formula": "Y2RhSbO7", "space_group": "Imma", "property": "refractive index and optical absorption", "method": {"name": "r²SCAN by independent particles, moved to HSE06's gap, without excitons, local fields, phonons or spin–orbit coupling", "program": "dft", "known_error": "In our tests on 54 crystals with direct gaps over 1.2 eV, it missed the refractive index measured below the gap by 3% on average, while Abbe numbers were about a quarter too high, and absorption near the edge was often only half the measured."}, "notes": ["If p, d or f levels of Sb form a band edge, spin–orbit coupling mixes them, which can brighten a weak or forbidden transition, though not one that parity forbids, and can shrink the spread between polarisations.", "If this gap lies between the filled and the empty d levels of Rh, excitations within that shell can absorb light far below it.", "The onsets share the error of HSE06's gap. In our tests on 13 compounds of Ru, Rh or Os without moments, to which it gave under 2.3 eV, HSE06's gap was always wider than the measured one, by 0.35 eV on average.", "Coordinates of k are in the reciprocal axes of the conventional cell.", "The remaining notes are on the crystal's structure and ground state.", "In our tests on compounds of Rh, Ir, Pd, Pt or Au with oxygen or a halogen, the gap in r²SCAN was typically 30 to 50% narrower than HSE06's, which may itself be too wide."], "structure": {"cell": {"a": 7.197, "b": 7.319, "c": 10.195}, "sites": [["Y", "4a", 0, 0, 0], ["Y", "4c", 0.25, 0.25, 0.25], ["Rh", "4d", 0.25, 0.25, 0.75], ["Sb", "4b", 0, 0, 0.5], ["O", "4e", 0, 0.25, 0.1286], ["O", "4e", 0, 0.25, 0.4232], ["O", "4e", 0, 0.25, 0.8486], ["O", "16j", 0.2056, 0.0332, 0.6261]], "relaxed_in": "r²SCAN", "starting_structure": "a guess, made by putting other elements into another crystal's structure, and relaxing or resizing it with learned potentials"}, "values": {"refractive_index_at_long_wavelengths": 2.1, "electronic_permittivity": 4.41, "refractive_index_at_589_nm": 2.16, "refractive_index_at_589_nm_by_polarisation": {"along a": 2.21, "along b": 2.13, "along c": 2.13}, "birefringence_at_long_wavelengths": 0.062, "birefringence_at_589_nm": 0.081, "abbe_number": 25, "onset_of_direct_absorption_at_1_per_μm_eV": 3.69, "onset_above_band_gap_eV": 0.95, "onset_of_direct_absorption_at_10_per_μm_eV": 4.02, "direct_absorption_at_589_nm_per_μm": 0, "efficiency_of_an_ideal_solar_cell_0.5_μm_thick_by_direct_absorption_percent": 0.9}, "ground_state": {"method": "r²SCAN", "program": "dft", "energy_above_hull_meV_per_atom": 0, "magnetic_order": "none"}, "notes_on_the_results": {"notes": ["Every transition is moved up by 1.53 eV, which makes the least direct gap 3.25 eV, as in HSE06. The band gap in HSE06 is 2.75 eV, and without phonons nothing is absorbed between the two.", "The transition across r²SCAN's least direct gap, at the zone-boundary point k = (0, 0, 1), is forbidden or nearly so: its Kane energy 2|p|²/m is under 0.01 eV. The first transition at that point whose mean Kane energy is 1 eV or more lies 2.73 eV higher.", "Direct absorption that is under 1 per μm, but can still matter in a thick piece, begins at the least direct gap of 3.25 eV.", "Some polarisation reaches 1 per μm at 3.41 eV, and at 3.78 eV all of them do, a spread of 0.37 eV. By axis, it is first reached at 3.78 eV along a, 3.41 eV along b and 3.69 eV along c.", "Up to 10 eV, the mean ε₂, smoothed, has peaks of 2.6 at 4.5 eV, 5.2 at 6.9 eV and 4.4 at 9.2 eV.", "Sunlight (AM1.5G) offers 3.6 mA/cm² above the band gap of 2.75 eV, of which a film 500 nm thick on a mirror, with no reflection at its front, absorbs 0.4 by direct transitions. With only the radiative loss of a perfect absorber with that gap, a film's efficiency would be 0.9%. With so indirect a gap a real film also absorbs with a phonon's help, as silicon does, and could be far more efficient."]}, "run_times": {"this_property": ["HSE06 single point with band energies (22 atoms, 4×4×4 k-mesh, bands at 2 k-points): 56 s on 16 vCPUs (AMD EPYC).", "r²SCAN single point with independent-particle optics, 2 runs (22 atoms, 4×4×4 k-mesh): 25 s (1 k-point for the optics, 61 empty bands) and 7.7 min (91 empty bands) on 4 vCPUs (AMD EPYC).", "Together these used 47 vCPU-minutes."]}}